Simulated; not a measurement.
{"formula": "Sm2O3", "space_group": "C2/m", "property": "relaxed structure and ground state", "method": {"name": "r²SCANh", "program": "our DFT code", "in_general": "The crystal is relaxed with density functional theory in our DFT code, a plane-wave PAW code, using r²SCANh, a hybrid of r²SCAN with a tenth of exact exchange, with spin. DFT starts from a learned potential's guess (PET-MAD or PET-OMat) where that lies near the starting structure, and from the starting structure too where the guess goes far. A few collinear magnetic orders are tried wherever a moment survives, and the relaxation keeps the starting symmetry unless such an order lowers it. All this is at 0 K, for perfectly ordered crystals, without zero-point energy, spin–orbit coupling, a Hubbard U or long-range dispersion forces. Here r²SCAN relaxes each crystal first and searches its magnetic orders. r²SCANh then relaxes it again on a coarser k-mesh, and its energy is corrected to the usual mesh by the change that r²SCAN shows between the two. That leaves an error of about 2 meV per atom in an insulator, and up to 20 in a metal. Where both functionals give a crystal no moments and a gap of over 0.15 eV, and r²SCAN shows that the coarser mesh displaces its structure, that is corrected in the same way.", "caveats": ["Holding 4f in the core can leave false steps in formation energy against La and Lu, which keep it in the valence. We haven't measured them in r²SCANh. A frozen 4f shell overstates the lanthanides' contraction. In our r²SCAN tests against measured cells, insulators' volumes were typically 2% too large with Pr or Nd and 1 to 2% too small with Dy to Tm, against 0.5% too large with Y, La or Lu.", "Our PAW files hold the 4f electrons of Sm in the core, as those of a trivalent ion, so its 4f moments and levels are left out unless a method treats that shell by name."]}, "notes": ["Sm is calculated as trivalent, with its 4f electrons held in the core, so their moment and levels are left out. Its PAW file is pslibrary's, regenerated by Quantum ESPRESSO 7.5's atomic code with an added f projector that was set by agreement with VASP.", "Holding 4f in the core can leave false steps in formation energy against La and Lu, which keep it in the valence. We haven't measured them in r²SCANh. A frozen 4f shell overstates the lanthanides' contraction. In our r²SCAN tests against measured cells, insulators' volumes were typically 2% too large with Pr or Nd and 1 to 2% too small with Dy to Tm, against 0.5% too large with Y, La or Lu."], "structure": {"cell": {"a": 14.211, "b": 3.608, "c": 8.844, "beta": 99.91}, "sites": [["Sm", "4i", 0.1349, 0, 0.4878], ["Sm", "4i", 0.1904, 0, 0.1377], ["Sm", "4i", 0.4663, 0, 0.188], ["O", "2a", 0, 0, 0], ["O", "4i", 0.027, 0, 0.6558], ["O", "4i", 0.2962, 0, 0.3745], ["O", "4i", 0.3248, 0, 0.0278], ["O", "4i", 0.3713, 0, 0.7155]], "relaxed_in": "r²SCANh", "starting_structure": "a measured one from the Crystallography Open Database", "before_relaxation": {"space_group": "C2/m", "cell": {"a": 14.197, "b": 3.627, "c": 8.856, "beta": 99.99}, "sites": [["Sm", "4i", 0.1346, 0, 0.49], ["Sm", "4i", 0.19, 0, 0.1378], ["Sm", "4i", 0.4663, 0, 0.1879], ["O", "2a", 0, 0, 0], ["O", "4i", 0.0259, 0, 0.6562], ["O", "4i", 0.2984, 0, 0.3738], ["O", "4i", 0.325, 0, 0.0265], ["O", "4i", 0.3711, 0, 0.7136]]}}, "values": {"volume_Å3_per_atom": 14.89, "density_g_per_cm3": 7.78, "band_gap_eV": 5.1, "least_direct_gap_eV": 5.23, "magnetic_order_without_4f_moments": "none"}, "measured": ["Measured at an unlisted temperature: a = 14.197 Å, b = 3.627 Å, c = 8.856 Å and β = 99.99° (Schleid and Meyer, Journal of the Less-Common Metals 149, 73, 1989; COD 1530724). The relaxed volume is 0.5% smaller. In the measured cell, the relaxed fractional coordinates put every atom within 0.04 Å of its measured place."], "notes_on_the_results": {"notes": ["Relaxed Sm₂O₃: space group C2/m, 15 atoms in the primitive cell, 14.89 Å³ per atom, 7.78 g/cm³", "Neighbours: Sm1 has 7 O at 2.30 to 2.65 Å. Sm2 has 7 O (6 at 2.29 to 2.47 and 1 at 2.77 Å). Sm3 has 6 O at 2.25 to 2.55 Å [SmO₆ octahedron, uneven bonds, angles 81 to 109°; 1 more O at 3.15 Å]. O1 has 6 Sm (4 at 2.55 and 2 at 2.77 Å). O2 has 4 Sm (2 at 2.26, 1 at 2.31 and 1 at 2.43 Å). O3 has 4 Sm (2 at 2.30, 1 at 2.36 and 1 at 2.65 Å). O4 has 4 Sm (1 at 2.25, 1 at 2.29 and 2 at 2.31 Å). O5 has 5 Sm (1 at 2.32, 2 at 2.47 and 2 at 2.54 Å). The shortest Sm–Sm distance is 3.32 Å.", "Formation energy: −3.748 eV per atom, from rhombohedral Sm (space group R-3m) and O₂ molecules.", "Magnetism: no moments. Sm's 4f moment is left out, since its 4f electrons are held in the core.", "r²SCAN had relaxed the crystal to 14.96 Å³ per atom.", "Band gap (r²SCANh): 5.10 eV, indirect, from Γ to the zone-boundary point k = (1, 0, 0). The least direct gap is 5.23 eV, at a point near k = (0.88, 0, −0.06). On this structure r²SCAN's gap is 4.29 eV, and its least direct gap is 4.41 eV. Here k is in the reciprocal axes of the conventional cell."]}, "run_times": {"this_calculation": ["Our DFT code, r²SCAN single point, 2 runs (15 atoms): 7 s (15 k-points) and 44 s (60 k-points, spin-polarised) on 4 vCPUs.", "Our DFT code, r²SCAN single point, 2 runs (15 atoms, 200 k-points): 4 to 8 s each on 16 vCPUs (AMD EPYC).", "Our DFT code, r²SCAN relaxation (15 atoms, 60 k-points, 7 steps): 12 s on 16 vCPUs (AMD EPYC).", "Our DFT code, r²SCANh relaxation (15 atoms, 15 k-points, 4 steps): 2.2 min on 16 vCPUs (AMD EPYC).", "Our DFT code, r²SCAN single point with band energies (15 atoms, 60 k-points, bands at 88 k-points): 8 s on 16 vCPUs (Intel Xeon).", "Our DFT code, r²SCAN single point with band energies, 2 runs (15 atoms, 60 k-points): 8 s (bands at 11 k-points) and 11 s (bands at 32 k-points) on 4 vCPUs (AMD EPYC).", "Our DFT code, r²SCANh single point with band energies (15 atoms, 30 k-points, bands at 5 k-points): 70 s on 16 vCPUs (AMD EPYC).", "Together these used 68 vCPU-minutes."]}}